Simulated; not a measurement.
{"step": "CCHCCH2O* → CCHCCHO* + H*", "face": "Ru(10-11)", "about": "Part of a network of reactions for the thermal atomic layer deposition of Ru on itself. The slab was cut from the crystal at rev-vdW-DF2's lattice (a = 2.711, c = 4.276 Å), and is 6.5 Å thick, with its lowest 50% of atoms held. In rev-vdW-DF2 its surface energy is 10% above that of the lowest face that was tried, (0001). In rev-vdW-DF2's tests of this slab with Cl, CO and an adatom, a finer k-mesh than the energies' moved an energy of adsorption by up to 0.02 eV (1.0%), a wider cell (where the site was the same) by 0.008 eV (0.4%), and more held layers by 0.09 eV (4.8%), where the percentages are of those energies' mean size.", "method": "Plane-wave PAW DFT in our DFT code. rev-vdW-DF2 made the structures and vibrations, from starts that learned potentials proposed, and r²SCAN+rVV10, optB88-vdW and RPBE are single points on those structures. optB88-vdW is close kin to rev-vdW-DF2, so their agreement shows little, and RPBE has no dispersion, so it binds large fragments too weakly. A star marks what is adsorbed. Each fragment is alone in its cell on a clean face, where a film that grows is crowded and rough. Energies are electronic, with no zero-point energy unless they say so. The slab is Ru56, with its lowest 28 atoms held, in a cell of 0.93 nm² by 22.5 Å, with a dipole correction. Its k-mesh is 2×2 shifted for structures and 3×3 for energies, which are extrapolated from a Gaussian smearing of 0.2 eV. Each energy had a search for lower electronic states. rev-vdW-DF2's also tested for a magnet, and the other methods have spin only where it found one. Wavenumbers are with the slab held still, so by the reduced mass the stretch of a bond to one of its atoms is too low, by up to about half where that atom is much the lighter. Reactants and products are each at their lowest found, and apart, from runs that aren't among those timed here. Atoms count as bonded within 1.22 times the sum of their covalent radii plus 0.1 Å, and hollows of different stacking aren't told apart.", "search": "The learned potential PET-MAD began 18 scans and 40 guesses with the bonds half made, and refined the lowest, which it also tried at 24 other places. Another learned potential climbed from 32 copies of the lowest tops. DFT tried 1 of the lowest paths, and a lower one may exist. Moves between sites and conformers are taken to be faster than the step. One calculator jumped between all these structures, which is the likely cause of any warning on its trajectory's energy.", "known_errors": ["Against 15 barriers of small molecules on Ru, Rh, Ir and NiAl, derived from measurements (three are those of functionals that match molecular beams, one of them RPBE), the mean absolute error was 0.41 eV (46% of the mean size) in rev-vdW-DF2, 0.50 (55%) in r²SCAN+rVV10, 0.35 (39%) in optB88-vdW and 0.16 (18%) in RPBE. On average rev-vdW-DF2 put the 7 from the gas 0.56 eV (77%) too low, the 5 splittings on the surface 0.29 eV (31%) too low and the 3 recombinations 0.28 eV (22%) too high. In rev-vdW-DF2, 29 differences between them of over 0.2 eV (0.87 on average) were 58% off, and 86% had the right sign. So rev-vdW-DF2 missed our pass mark (0.2 eV and 25%, with differences under 50% off and 85% right in sign). RPBE met it. Trends between faces are barely tested. No measured case had a halogen, a precursor or a large ligand, or was on Mo or a silicide.", "A random 162 steps were searched again on PET-MAD alone, about three times as hard and from another seed. In rev-vdW-DF2 its top was over 0.1 eV lower (about 14% of a typical barrier) in 24, and that much higher in 11. Only 10 of the lower ones were converged saddles that lead to the products, and those were at most 0.5 eV lower.", "As a test of the program alone, VASP made r²SCAN+rVV10 single points on the same structures for 1099 steps of smaller fragments without spin. Its barriers differed from our DFT code's by a mean 0.004 eV (0.6% of their mean size), and by at most 0.03."], "outcome": "The top is a saddle that was converged on DFT's forces, with a negative curvature along its mode. DFT relaxations from its two sides gave the structures before and after it. Those could stop at 0.05 eV/Å, so either may be a shelf and no true minimum.", "top_above_the_reactants_eV": {"rev-vdW-DF2": 0.42, "r²SCAN+rVV10": 0.41, "optB88-vdW": 0.53, "RPBE": 0.38, "range": "0.15 eV, 34% of their mean size (0.12 eV without RPBE)"}, "reaction_energy_eV": {"rev-vdW-DF2": -0.41, "r²SCAN+rVV10": -0.41, "optB88-vdW": -0.31, "RPBE": -0.45, "range": "0.14 eV, 35% of their mean size (0.10 eV without RPBE)", "signs": "agree"}, "rates": {"about": "By transition-state theory, at kT/h over the highest in free energy of the top and the two sides, with no tunnelling, diffusion or count of equivalent paths. Where two fragments meet, a constant is per site, and is to be multiplied by both coverages. The adsorbate's atoms vibrate harmonically on a rigid slab, with imaginary modes and those under 50 cm⁻¹ raised to that, which understates the entropy of what is loosely bound.", "°C": [200, 300, 400], "forward": {"rev-vdW-DF2_zero_point_change_to_the_top_eV": -0.17, "rev-vdW-DF2_prefactor_over_the_top_at_300_°C_per_s": "1.3e+13", "log10_rate_constant_per_s": {"rev-vdW-DF2": [10.3, 10.9, 11.3], "r²SCAN+rVV10": [10.5, 11.0, 11.4], "optB88-vdW": [9.2, 9.9, 10.5], "RPBE": [10.7, 11.2, 11.6], "range": [1.5, 1.3, 1.1], "range_without_RPBE": [1.3, 1.1, 0.9]}}, "backward": {"rev-vdW-DF2_zero_point_change_to_the_top_eV": 0.0, "rev-vdW-DF2_prefactor_over_the_top_at_300_°C_per_s": "3.6e+12", "log10_rate_constant_per_s": {"rev-vdW-DF2": [3.7, 5.2, 6.3], "r²SCAN+rVV10": [3.7, 5.3, 6.4], "optB88-vdW": [3.5, 5.1, 6.2], "RPBE": [3.6, 5.2, 6.3], "range": [0.2, 0.2, 0.2], "range_without_RPBE": [0.2, 0.2, 0.2]}}}, "in_rev-vdW-DF2": {"apart": {"CCHCCH2O*": "C to 4 Ru; C to 1 Ru; C to 2 Ru; O to 2 Ru", "CCHCCHO*": "C to 4 Ru; C to 1 Ru; C to 2 Ru; O to 1 Ru", "H*": "H to 3 Ru"}, "along_the_path": {"before": {"eV_against_the_top_on_the_structures_mesh": -0.31, "parting_C5–H7_Å": 1.11, "bonded": "C to 4 Ru; C to 1 Ru; C to 2 Ru; O to 1 Ru"}, "top": {"eV_against_the_top_on_the_structures_mesh": 0.0, "parting_C5–H7_Å": 1.46, "bonded": "C to 4 Ru; C to 1 Ru (×2); C to 2 Ru; H to 1 Ru; O to 1 Ru"}, "after": {"eV_against_the_top_on_the_structures_mesh": -0.59, "parting_C5–H7_Å": 2.97, "bonded": "C to 4 Ru; C to 1 Ru; C to 2 Ru; H to 2 Ru; O to 1 Ru"}}, "at_the_top": {"bonds_to_the_slab_Å": {"C1–Ru(s)": [2.08, 2.12, 2.19, 2.2], "C2–Ru(s)": [2.29], "C4–Ru(s)": [2.02, 2.21], "C5–Ru(s)": [2.36], "H7–Ru(s)": [1.75], "O8–Ru(s)": [2.0]}, "own_bonds_Å": {"C1–C2": 1.45, "C2–H3": 1.1, "C2–C4": 1.41, "C4–C5": 1.46, "C5–H6": 1.1, "C5–O8": 1.34}, "bader_charge_e": -1.24, "bader_charges_e": {"C1": -0.57, "C2": -0.03, "H3": 0.07, "C4": -0.31, "C5": 0.61, "H6": 0.08, "H7": -0.08, "O8": -1.0}, "work_function_eV": {"clean": 5.2, "with_it": 4.73}, "d_band_centre_of_the_bonded_atoms_when_clean_eV": -1.38, "largest_move_of_a_slab_atom_Å": 0.2, "wavenumbers_cm-1": "706i 147 192 242 277 345 390 399 461 493 519 646 787 829 966 1043 1105 1108 1221 1267 1397 1644 2947 3000", "structure_Å": "C1 0.00 0.00 0.85; C2 0.83 0.58 1.88; H3 0.43 1.12 2.74; C4 2.22 0.57 1.60; C5 3.42 1.12 2.22; H6 3.72 0.72 3.21; H7 4.49 0.41 1.54; O8 3.69 2.43 2.04; Ru(s) 1.27 1.44 -0.20; Ru(s) 1.20 -1.34 -0.28; Ru(s) -1.43 1.45 0.01; Ru(s) -1.42 -1.30 0.06; Ru(s) 3.50 -0.03 0.16; Ru(s) 3.51 2.91 0.11"}}, "run_times": ["a search for a fragment's poses with the learned potential PET-MAD (64 atoms): 464 s on 16 vCPUs (AMD EPYC).", "a search for a step's saddles with the learned potential PET-MAD (64 atoms): 675 s on 16 vCPUs (Intel Xeon).", "rev-vdW-DF2 search for a saddle and its ends in our DFT code, with the learned potential PET-MAD choosing the steps (64 atoms): 944 s on 16 vCPUs (Intel Xeon).", "rev-vdW-DF2 relaxation of a slab in our DFT code (56 atoms): 27 s on 16 vCPUs (AMD EPYC).", "rev-vdW-DF2 single point on a slab in our DFT code, with a search for lower electronic states, 3 runs (56 to 64 atoms): 19 to 562 s each on 16 vCPUs (AMD EPYC, Intel Xeon).", "r²SCAN+rVV10 single point on a slab in our DFT code, with a search for lower electronic states, 2 runs (56 to 64 atoms): 134 to 148 s each on 16 vCPUs (AMD EPYC).", "optB88-vdW single point on a slab in our DFT code, with a search for lower electronic states, 2 runs (56 to 64 atoms): 45 to 116 s each on 16 vCPUs (AMD EPYC, Intel Xeon).", "RPBE single point on a slab in our DFT code, with a search for lower electronic states, 2 runs (56 to 64 atoms): 37 to 65 s each on 16 vCPUs (AMD EPYC, Intel Xeon).", "searches for saddles and their ends with a learned potential, and not DFT (64 atoms): 29 s on one shared H100.", "rev-vdW-DF2 force constants of an adsorbate by finite differences in our DFT code, 2 runs (64 atoms): 332 s each on 16 vCPUs (AMD EPYC)."]}